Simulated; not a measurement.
{"formula": "Zr2NiP", "space_group": "P2_1/m", "property": "vacancy", "of": {"defect": "Ni vacancy", "charge": 0}, "method": {"name": "r²SCAN supercell, relaxed in a fixed cell", "program": "dft", "known_error": "In 25 pure metals the vacancy's energy was 0.3 eV from the measured one on average and up to 1.1 eV off; no alloy or metallic compound was checked, and of magnetic compounds only two oxides, whose O vacancies were 0.3 and 0.9 eV too high."}, "notes": ["It is in a supercell of 64 atoms that repeats every 10.4 Å.", "In the compound the chemical potential of Ni is at most its element's, and wherever it is lower, the vacancy costs less by as much."], "caution": "Some of these results are doubtful; see the notes after them.", "values": {"formation_energy_with_its_atom_put_in_its_element_eV": 1.79, "the_same_with_no_atom_moved_eV": 1.88, "element_as": "ferromagnetic fcc Ni (space group Fm-3m)", "change_of_net_moment_muB": null}, "structure": {"cell": {"a": 5.246, "b": 3.629, "c": 7.472, "beta": 110.1}, "sites": [["Zr", "2e", 0.2152, 0.25, 0.4245], ["Zr", "2e", 0.7203, 0.25, 0.9309], ["Ni", "2e", 0.1487, 0.25, 0.7914], ["P", "2e", 0.6436, 0.25, 0.2889]], "relaxed_in": "r²SCAN", "starting_structure": "a calculated one from the Materials Project"}, "ground_state": {"method": "r²SCAN", "program": "dft", "energy_above_hull_meV_per_atom": 0, "magnetic_order": "none"}, "notes_on_the_results": {"notes": ["Relaxing moves the nearest atoms: 2 P by 0.03 Å outwards; 4 Zr by 0.01 Å outwards.", "A learned potential (PET-OMat) gave DFT its first guess, and found no other low minimum by pushing the atoms around this vacancy.", "It came out with a moment of 2.3 μB, which isn't settled, since r²SCAN gives false moments to some non-magnetic metals."]}, "run_times": {"this_property": ["The learned potential PET-OMat, relaxations of a supercell with a vacancy (63 atoms, 1 defect position): 33 s on 16 vCPUs (AMD EPYC).", "r²SCAN relaxation in a fixed cell, 3 runs (18 k-points): from 52 s (64 atoms, 4 steps) to 5.2 min (63 atoms, spin-polarised, 5 steps) on 16 vCPUs (AMD EPYC), summing to 7.0 min.", "r²SCAN single point, 7 runs: from 14 s (8 atoms, 1,176 k-points) to 14 min (63 atoms, 147 k-points, spin-polarised) on 16 vCPUs (AMD EPYC), summing to 35 min.", "r²SCAN single point (8 atoms, 144 k-points): 11 s on 4 vCPUs (AMD EPYC).", "Together these used 11 vCPU-hours.", "Its runs, timed or not, include those on the perfect crystal, but not any shared ones behind its element's energy."]}}